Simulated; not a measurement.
{"formula": "MgZr3Cu4", "space_group": "I4/mmm", "property": "magnetic ground state among collinear orders", "method": {"name": "r²SCAN", "program": "dft", "known_error": "On metals with no moment on V to Ni or in an f shell in our tests, it told rightly whether a magnet has a net moment or is an antiferromagnet in 4 of 7, gave moments to 7 of 18 that have no magnetic order, and made weak magnets' moments several times too large. Its competing phases and elements may have used any of our builds. Put on one zero, their energies agreed within 0.13 meV per atom in nine of ten, but about one magnetic run in fifty ended in another state."}, "notes": ["The moments are spins alone, and a site's is that within a sphere whose radius is about 0.4 of its atom's shortest bond.", "A label such as Zr1 counts that element's sites, in the structure's order.", "The polarisation is averaged over about 0.1 eV.", "r²SCAN can give a metal moments that are too large, or that the real one lacks, and can choose the wrong order."], "caution": "Some of these results are doubtful; see the notes after them.", "values": {"magnetic_order": "ferromagnetic", "kind_of_order_is_decided_in_this_method": true, "net_moment_μB_per_formula_unit": 1.56, "magnetisation_T": 0.14, "site_moments_μB": {"Zr1": 0.04, "Zr2": 0.35, "Cu": 0.05}, "spin_polarisation_at_fermi_level_percent": 10, "list_of_orders": [{"order": "parallel spins", "energy_meV_per_magnetic_atom": 0}, {"order": "spins opposed in none of the Zr2–Zr2 pairs at 3.20 Å, none at 4.51 Å and all at 6.31 Å", "energy_meV_per_magnetic_atom": 5.1}, {"order": "spins opposed in 1/4 of the Zr2–Zr2 pairs at 3.20 Å, half at 4.51 Å and none at 6.31 Å", "energy_meV_per_magnetic_atom": 15.0}, {"order": "spins opposed in half of the Zr2–Zr2 pairs at 3.20 Å, all at 4.51 Å and all at 6.31 Å (0.2 μB on Zr)", "energy_meV_per_magnetic_atom": 26}]}, "structure": {"cell": {"a": 4.51, "c": 13.133}, "sites": [["Mg", "2a", 0, 0, 0], ["Zr", "2b", 0, 0, 0.5], ["Zr", "4e", 0, 0, 0.2401], ["Cu", "8g", 0, 0.5, 0.1178]], "relaxed_in": "r²SCAN", "starting_structure": "a calculated one from the Alexandria database"}, "ground_state": {"method": "r²SCAN", "program": "dft", "energy_above_hull_meV_per_atom": 45}, "notes_on_the_results": {"notes": ["By their coarse meshes of k-points, the list's energies can be several meV off.", "This is the lowest state found from ten collinear starts. The list's distances and energies, per magnetic atom, are from rougher runs with fewer k-points, on the structure relaxed from parallel spins. With the full k-points, and relaxed only where that promised a gain, the best other state lies 8.3 meV per magnetic atom higher. The list leaves out further states, from +27 up. The atoms that count as magnetic here are 2/3 of the Zr."]}}